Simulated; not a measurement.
{"title": "The resistivity that dilute Cu adds to WSi2", "method": "Plane-wave PAW DFT in our DFT code, at 570 eV with a Fermi–Dirac smearing of 0.1 eV. In a small cell of 81 sites, r²SCAN relaxed each defect from one or more shaken starts with no symmetry, and the lowest end was searched for lower electronic and magnetic states in each functional but LAK, which is run without spin, and only where r²SCAN finds no moment. A moment that gains under 0.01 eV is dropped. That form, and up to two within 0.2 eV of it, were then relaxed with their symmetry held in a large cell of 225 sites at the crystal's own lattice, which chose between them. The resistivity is that of a lone defect in the infinite metal, to all orders in the large cell's self-consistent potential (on 4×4×4 k-points), and is averaged over its equivalent sites and orientations. One at.% is one defect for each 100 of the crystal's atoms. PBEsol, RPBE and LAK take the same structure, scaled to their own volume of the crystal. It's the cold, dilute limit, with no phonons, clusters or Kondo effect, and with no spin–orbit coupling unless that is named.", "our tests": "In our r²SCAN tests on about ten symmetric defects in six good metals, a denser mesh or a smearing of 0.04 eV changed the resistivity by at most 2%, and a cell of half the size by at most 4% (or 5% for one very weak scatterer). On 28 impurities' places, about twice as many fresh starts of the same kinds found nothing lower by more than about 0.01 eV, but other kinds of start often did. The functionals' spread is no bound on the error. Where H, B, C, N, O, F, P, S, Cl or Ar stands for a host atom, it was also searched from farther off that site. That found a lower form or pair at about one site in five, as their records say. Other guests had that search only in a few roomy hosts. About 600 of the searched sites also had a wider search in VASP, which led to a still lower form or pair at about 4% of them, so some of the rest probably have one too.", "lab check": "This method passed its lab check on elemental metals. The main method differed from the measured residual resistivities of 67 solutes and vacancies, in 12 elemental metals, by 30% on average, where our limit for passing is 35%. The 6 vacancies were off by a factor of 1.6 on average (5 too high), and the 12 solutes in cobalt by a factor of 1.6 on average (11 too low). The worst was a magnetic solute, too low by a factor of 4.9 in r²SCAN, but within a quarter in three other functionals. The main method differed from 6 less certain values, among them Ru's only two, by a factor of 2.3 on average. We found no measurement for Rh, Ir or a compound.", "host": {"formula": "WSi2", "structure": "C11b", "space group": "I4/mmm (139)", "a, b and c in r²SCAN, Å": [3.212, 3.212, 7.804]}, "defects": [{"defect": "Cu on the W site", "the added resistivity in the dilute limit, in µΩ·cm per at.%, as a mean over directions": {"r²SCAN": 85.2, "PBEsol": 84.8, "RPBE": 81.5, "LAK": 81.6}, "the methods' range, as % of their mean": 4, "that resistivity along each axis, in r²SCAN": {"a": 116.0, "c": 23.9}, "that resistivity from the small cell, in r²SCAN": {"relaxed": 83.0, "with the host's atoms left on their sites": 81.1, "relaxed, with spin–orbit coupling": 87.8}, "the relaxed defect, in r²SCAN": {"nearest atoms' distances from it, Å (and those of their sites in the perfect crystal)": ["8 Si at 2.62 (2.61)", "2 Si at 2.63 (2.61)", "4 W at 3.22 (3.21)"], "largest move of a host atom, Å": 0.02, "swelling of the crystal at a fixed number of sites, Å³, from the stress": 0.3, "Bader charge, e": 0.07, "host atoms' median Bader charges, e": {"W": 0.1, "Si": -0.05}}, "search": {"starts": 1}, "doubts": ["Some of these results are doubtful; see the notes after them."], "notes_on_the_results": {"doubts": ["Defects add very much in this crystal, as they do in semimetals. The value is only the slope at vanishing concentration, with the pure, cold crystal's Fermi level. A whole at.% would shift and blur the bands, and may add far less, as it may at room temperature."]}}, {"defect": "Cu on the Si site", "the added resistivity in the dilute limit, in µΩ·cm per at.%, as a mean over directions": {"r²SCAN": 66.3, "PBEsol": 55.5, "RPBE": 59.5, "LAK": 74.5}, "the methods' range, as % of their mean": 30, "that resistivity along each axis, in r²SCAN": {"a": 72.0, "c": 54.8}, "that resistivity from the small cell, in r²SCAN": {"relaxed": 117.0, "with the host's atoms left on their sites": 172.0, "relaxed, with spin–orbit coupling": 132.0}, "the relaxed defect, in r²SCAN": {"nearest atoms' distances from it, Å (and those of their sites in the perfect crystal)": ["1 Si at 2.50 (2.61)", "4 Si at 2.51 (2.61)", "1 W at 2.66 (2.58)", "4 W at 2.70 (2.63)"], "largest move of a host atom, Å": 0.11, "swelling of the crystal at a fixed number of sites, Å³, from the stress": 0.8, "Bader charge, e": -0.17, "host atoms' median Bader charges, e": {"W": 0.1, "Si": -0.05}}, "search": {"starts": 1}, "doubts": ["Some of these results are doubtful; see the notes after them."], "notes_on_the_results": {"doubts": ["Defects add very much in this crystal, as they do in semimetals. The value is only the slope at vanishing concentration, with the pure, cold crystal's Fermi level. A whole at.% would shift and blur the bands, and may add far less, as it may at room temperature.", "The small cell's value is 76% higher, so the large one's may not have converged.", "In r²SCAN, PBEsol, RPBE and LAK the program warns that the defect's disturbance fills the supercell."]}}], "where it sits": {"about": "Each place's energy over the lowest one's, in eV, with any host atom that it replaces returned to the crystal. Vibrations are left out, and this doesn't say how much dissolves. The energies depend on the host's chemical potentials, and are given at the two outer bounds, where one of its own point defects costs nothing. A compound that forms a second phase first can stop an eV or more short of either. A functional is left out if those defects lack it, or if in it they would form by themselves. A place that is lowest at both bounds is lowest at any composition, and otherwise these don't settle it.", "at the bound that is rich in W": {"on the W site": {"r²SCAN": 5.89, "PBEsol": 5.59, "RPBE": 5.3}, "on the Si site": {"r²SCAN": 0.0, "PBEsol": 0.0, "RPBE": 0.0}}, "at the bound that is rich in Si": {"on the W site": {"r²SCAN": 0.0, "PBEsol": 0.0, "RPBE": 0.0}, "on the Si site": {"r²SCAN": 2.37, "PBEsol": 2.3, "RPBE": 1.99}}, "halfway between those": {"on the W site": {"r²SCAN": 1.76, "PBEsol": 1.65, "RPBE": 1.66}, "on the Si site": {"r²SCAN": 0.0, "PBEsol": 0.0, "RPBE": 0.0}}}, "series": ["The resistivity of Cu in place of an atom in conductors for wiring (those whose own defects typically add over 60 µΩ·cm per at.%)", "The resistivity of foreign atoms on the W site of WSi2", "The resistivity of foreign atoms on the Si site of WSi2"], "structures, in r²SCAN": {"crystal": {"primitive vectors, Å": [[0.0, -3.2116, 0.0], [-3.2116, 0.0, 0.0], [1.6058, -1.6058, -3.902]], "atoms, Å": ["W 0 0 0", "Si -1.6058 -1.6058 -1.289", "Si 0 -3.2116 -2.6131"], "supercell, in primitive vectors": [[0, 5, 0], [-5, 0, 0], [-4, -1, 3]]}, "Cu on the W site": {"place in the crystal, Å": [0.0, 0.0, 0.0], "nearest atoms, from there": ["Cu 0 0 0", "Si 1.616 1.616 1.274", "Si -1.616 1.616 1.274", "Si 1.616 -1.616 1.274", "Si -1.616 -1.616 1.274", "Si -1.616 1.616 -1.274", "Si 1.616 1.616 -1.274", "Si -1.616 -1.616 -1.274", "Si 1.616 -1.616 -1.274", "Si 0 0 2.635", "Si 0 0 -2.635", "W 0 -3.216 0", "W 0 3.216 0", "W -3.216 0 0", "W 3.216 0 0", "Si 0 3.217 2.605", "Si 3.217 0 2.605", "Si -3.217 0 2.605", "Si 0 -3.217 2.605", "Si 0 3.217 -2.605", "Si -3.217 0 -2.605", "Si 3.217 0 -2.605", "Si 0 -3.217 -2.605"]}, "Cu on the Si site": {"place in the crystal, Å": [-1.606, -1.606, -1.289], "nearest atoms, from there": ["Cu 0 0 -0.033", "Si 0 0 2.469", "Si 1.538 1.538 -1.291", "Si -1.538 1.538 -1.291", "Si 1.538 -1.538 -1.291", "Si -1.538 -1.538 -1.291", "W 1.651 -1.651 1.32", "W -1.651 -1.651 1.32", "W 1.651 1.651 1.32", "W -1.651 1.651 1.32", "W 0 0 -2.696", "Si 0 -3.175 0.005", "Si 0 3.175 0.005", "Si -3.175 0 0.005", "Si 3.175 0 0.005", "Si 0 3.206 2.582", "Si -3.206 0 2.582", "Si 3.206 0 2.582", "Si 0 -3.206 2.582", "W 0 3.219 -2.617", "W 3.219 0 -2.617", "W -3.219 0 -2.617", "W 0 -3.219 -2.617", "Si 1.598 1.598 3.893", "Si -1.598 1.598 3.893", "Si 1.598 -1.598 3.893", "Si -1.598 -1.598 3.893"]}}, "run_times": ["r²SCAN relaxation of the perfect crystal in our DFT code (3 atoms): 11 s on 8 vCPUs (AMD EPYC).", "r²SCAN relaxations from several starts, without symmetry, in our DFT code, 2 runs (81 atoms): 548 to 1,072 s each on 16 vCPUs (Intel Xeon).", "r²SCAN search for lower electronic states in our DFT code, 2 runs (81 atoms): 512 to 548 s each on 16 vCPUs (AMD EPYC, Intel Xeon 6975P-C).", "PBEsol stresses of the perfect crystal, for its volume, in our DFT code (3 atoms): 13 s on 8 vCPUs (AMD EPYC).", "PBEsol search for lower electronic states in our DFT code, 2 runs (81 atoms): 179 to 212 s each on 16 vCPUs (Intel Xeon, Intel Xeon 6975P-C).", "RPBE stresses of the perfect crystal, for its volume, in our DFT code (3 atoms): 18 s on 8 vCPUs (AMD EPYC).", "RPBE search for lower electronic states in our DFT code, 2 runs (81 atoms): 125 to 469 s each on 16 vCPUs (AMD EPYC, Intel Xeon).", "r²SCAN relaxation in our DFT code, 2 runs (225 atoms): 257 to 349 s each on 16 vCPUs (Intel Xeon).", "r²SCAN residual resistivity in our DFT code, 6 runs (81 to 225 atoms): 85 to 716 s each on 16 vCPUs (Intel Xeon, Intel Xeon 6975P-C).", "PBEsol residual resistivity in our DFT code (225 atoms): 432 s on 16 vCPUs (Intel Xeon 6975P-C).", "RPBE residual resistivity in our DFT code, 2 runs (225 atoms): 227 to 520 s each on 16 vCPUs (AMD EPYC, Intel Xeon 6975P-C).", "LAK stresses of the perfect crystal, for its volume, in our DFT code (3 atoms): 16 s on 8 vCPUs (AMD EPYC).", "LAK residual resistivity in our DFT code (225 atoms): 577 s on 16 vCPUs (Intel Xeon).", "r²SCAN+SOC residual resistivity in our DFT code, 2 runs (81 atoms): 474 to 1,040 s each on 16 vCPUs (AMD EPYC 9755, Intel Xeon).", "r²SCAN single point on the perfect supercell in our DFT code, 2 runs (81 to 225 atoms): 11 to 48 s each on 16 vCPUs (AMD EPYC).", "PBEsol single point on the perfect supercell in our DFT code (225 atoms): 42 s on 16 vCPUs (AMD EPYC).", "RPBE single point on the perfect supercell in our DFT code (225 atoms): 44 s on 16 vCPUs (AMD EPYC).", "r²SCAN stresses of the perfect crystal, for its volume, in our DFT code (3 atoms): 19 s on 8 vCPUs (AMD EPYC).", "PBEsol residual resistivity in our DFT code, in which at least one calculation stopped for want of memory: 252 s on 16 vCPUs (AMD EPYC).", "PBEsol residual resistivity in our DFT code (225 atoms): 23 s on one H100.", "LAK residual resistivity in our DFT code, in which at least one calculation stopped for want of memory: 235 s on 16 vCPUs (AMD EPYC).", "LAK residual resistivity in our DFT code (225 atoms): 32 s on one H100."]}